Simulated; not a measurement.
{"series": "Adatoms on one layer of pseudomorphic Mo on W(110)", "what_changes": "the adatom", "about": "These values are gathered from the members' own records, and the series may have further members that aren't given here. A pair of members is compared in the methods that have both. The methods disagree on it if two put it in opposite orders, each by more than any stated margin, and it's otherwise too close to tell if one is within that margin. Signs are counted likewise. A percentage is null where the mean size is within the margin. Agreement between methods doesn't show that they're right.", "quantities": [{"quantity": "barrier for hopping, in the easiest direction, in eV", "methods_and_checks": ["Plane-wave PAW in the DFT code. Sites and paths were searched on a learned potential that was corrected to each member's first method, and were converged in every semilocal one, while any hybrid's values are single points. A barrier for hopping is the highest saddle on the lowest route that was found from the adatom's lowest site to a copy of it, less that site's energy. On flat faces, mostly of metals, r²SCAN+rVV10's barriers have a median error of 26% against 87 measurements, which misses our mark of 20%. No strained, capped, alloyed or partly covered metal was among them."], "members": [{"member": "Cu", "r²SCAN+rVV10": 0.255, "PBEsol": 0.262, "RPBE": 0.197}, {"member": "Mo", "r²SCAN+rVV10": 0.627, "PBEsol": 0.633, "RPBE": 0.601}, {"member": "Ru", "r²SCAN+rVV10": 0.741, "PBEsol": 0.745, "RPBE": 0.69}, {"member": "W", "r²SCAN+rVV10": 0.75, "PBEsol": 0.747, "RPBE": 0.713}], "agreement": {"margin": 0.02, "all methods": {"on_each_member's_sign": {"agree": 4, "disagree": 0}, "on_each_pair's_order": {"agree": 5, "disagree": 0, "too_close_to_tell": 1}}, "PBEsol against r²SCAN+rVV10": {"on_each_member's_sign": {"agree": 4, "disagree": 0}, "on_each_pair's_order": {"agree": 5, "disagree": 0, "too_close_to_tell": 1}, "mean_difference": 0.0035, "mean_absolute_difference_as_percent_of_the_mean_size": 0.8, "mean_absolute_difference_in_changes_between_members_as_percent_of_their_mean_size": 2.0}, "RPBE against r²SCAN+rVV10": {"on_each_member's_sign": {"agree": 4, "disagree": 0}, "on_each_pair's_order": {"agree": 5, "disagree": 0, "too_close_to_tell": 1}, "mean_difference": -0.043, "mean_absolute_difference_as_percent_of_the_mean_size": 7.2, "mean_absolute_difference_in_changes_between_members_as_percent_of_their_mean_size": 6.9}}}, {"quantity": "adsorption energy, in eV", "methods_and_checks": ["Plane-wave PAW in the DFT code. Sites and paths were searched on a learned potential that was corrected to each member's first method, and were converged in every semilocal one, while any hybrid's values are single points. An adsorption energy is from the clean slab and the free atom, and is negative where the atom binds. Against 26 measured adsorption energies of metal atoms, nearly all on metals, r²SCAN+rVV10's median error is 26% (0.53 eV; always guessing the measured median gives 15%), and it binds too strongly in 21. That misses our mark of 10%."], "members": [{"member": "Cu", "r²SCAN+rVV10": -3.717, "PBEsol": -3.707, "RPBE": -2.902}, {"member": "Mo", "r²SCAN+rVV10": -4.821, "PBEsol": -5.898, "RPBE": -4.677}, {"member": "Ru", "r²SCAN+rVV10": -6.205, "PBEsol": -7.194, "RPBE": -5.755}, {"member": "W", "r²SCAN+rVV10": -6.464, "PBEsol": -7.31, "RPBE": -6.053}], "agreement": {"margin": 0.02, "all methods": {"on_each_member's_sign": {"agree": 4, "disagree": 0}, "on_each_pair's_order": {"agree": 6, "disagree": 0}}, "PBEsol against r²SCAN+rVV10": {"on_each_member's_sign": {"agree": 4, "disagree": 0}, "on_each_pair's_order": {"agree": 6, "disagree": 0}, "mean_difference": -0.725, "mean_absolute_difference_as_percent_of_the_mean_size": 13.8, "mean_absolute_difference_in_changes_between_members_as_percent_of_their_mean_size": 35.4}, "RPBE against r²SCAN+rVV10": {"on_each_member's_sign": {"agree": 4, "disagree": 0}, "on_each_pair's_order": {"agree": 6, "disagree": 0}, "mean_difference": 0.455, "mean_absolute_difference_as_percent_of_the_mean_size": 8.6, "mean_absolute_difference_in_changes_between_members_as_percent_of_their_mean_size": 21.3}}}]}